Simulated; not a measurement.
{"material": "amorphous Hf₀.₇Ca₀.₃O₁.₇ on GaN", "family": "amorphous insulators on GaN and silicon carbide", "design": {"channel": "GaN", "host": "Hf", "guest": "Ca", "share": 0.3, "nitrogen": 0}, "what": "one periodic stack of amorphous Hf₀.₇Ca₀.₃O₁.₇ and GaN(0001), with two interfaces", "formula": "Ca12Ga120Hf28H18N120O77", "method": "Quenched from the melt with the learned potential PET-MAD, and partly relaxed in r²SCAN with the channel's inner planes held. The barriers use this stack's line-up, HSE06 edges for the channel, and dielectric-dependent PBE0 edges for the vibrating glass. The channel is two mirrored halves, whose backs are capped with hydrogen and face each other across a gap.", "check_against_measurements": {"summary": "Barriers for holes were compared with 18 photoemission values from three groups, mostly of simple oxides on GaN. A change of insulator within one group's values was 0.63 eV off, against 1.03 eV for predicting no change, but among the metal oxides alone it was hardly better than predicting no change. Barriers for electrons failed the same check (1.6 eV off, no better than no change), and oxynitrides, the interface's own dipole and the other properties are unchecked.", "properties": {"barrier for holes": {"bar": "missed, with an error in a change of 0.63 eV, where 0.5 was allowed and predicting no change gives 1.03", "least_change_taken_as_resolved": "0.65 eV"}}, "failed": {"barrier for electrons": "an error in a change of 1.63 eV, against a bar of 0.50 and 1.60 for predicting no change"}}, "known_limit": "Against 12 measured cases on GaN and SiC, ten of this method's conduction edges were within about 0.8 eV, as often high as low. MgO's was about 3 eV too low, and that of an oxide of Al and Ti 1.5 eV too high. So a change in the barrier for electrons between insulators was no better than predicting none.", "caveats": ["By our own rule, a cell is partly crystallised if its cations' strongest Bragg peak is over half a perfect crystal's. Glassy ones have 0.15 to 0.4 of it, and some lie between.", "The hybrid's gaps of these glasses can miss those of real films by about 2 eV either way. Silica's is 9.9 eV against a measured 8.9 (Afanas'ev and Stesmans, 2000), and MgO's barriers on GaN are 2.3 eV for holes and 0.1 for electrons, against a measured 1.2 and 2.8 (Supardan and colleagues, 2019)."], "against_photoemission": "This very pair wasn't compared. In the check's HfO₂ on GaN, the barrier for holes is 0.31 eV above the median of 2 series of measurements (whose values span 1.3 eV). This design may miss by another amount.", "quench_ps": 13.8, "partly_crystallised": false, "strongest_bragg_peak_of_the_cations": 0.219, "barriers_ev": {"electrons": 2.4, "holes": 0.761}, "r2scan_gap_at_one_k_point_ev": 1.869, "largest_force_left_ev_angstrom": 0.068, "structure_from_learned_potential": {"lattice_angstrom": [[9.567, 5.524, 0.0], [-9.567, 5.524, 0.0], [0.0, 0.0, 46.104]], "sites_fractional": [["Ga", 0.995, 0.4974, 0.6091], ["Ga", 0.1632, 0.8315, 0.6107], ["Ga", 0.0014, 0.0001, 0.6073], ["Ga", 0.1606, 0.3308, 0.6119], ["Ga", 0.3292, 0.6648, 0.6095], ["Ga", 0.3322, 0.1678, 0.608], ["Ga", 0.4933, 0.4988, 0.6095], ["Ga", 0.6601, 0.8297, 0.6087], ["Ga", 0.4935, 0.9939, 0.6081], ["Ga", 0.6643, 0.3405, 0.6091], ["Ga", 0.8253, 0.663, 0.6101], ["Ga", 0.8304, 0.1656, 0.5996], ["N", 0.1627, 0.6658, 0.5954], ["N", 0.3286, 0.9976, 0.5947], ["N", 0.1656, 0.1685, 0.5949], ["N", 0.3262, 0.4971, 0.5956], ["N", 0.4965, 0.8314, 0.5943], ["N", 0.4962, 0.3343, 0.5942], ["N", 0.6613, 0.664, 0.5947], ["N", 0.8314, 0.9978, 0.5941], ["N", 0.6617, 0.1673, 0.5955], ["N", 0.8295, 0.5011, 0.5945], ["N", 0.9955, 0.8284, 0.5954], ["N", 0.998, 0.3321, 0.5937], ["Ga", 0.1666, 0.6672, 0.553], ["Ga", 0.3316, 0.9992, 0.5525], ["Ga", 0.1671, 0.1679, 0.5526], ["Ga", 0.3325, 0.4996, 0.5532], ["Ga", 0.4993, 0.8324, 0.5523], ["Ga", 0.4993, 0.334, 0.5523], ["Ga", 0.6661, 0.6655, 0.5526], ["Ga", 0.8332, 0.9975, 0.5512], ["Ga", 0.6637, 0.1671, 0.5516], ["Ga", 0.8331, 0.5007, 0.5526], ["Ga", 0.9996, 0.8314, 0.5528], ["Ga", 0.0028, 0.3358, 0.5514], ["N", 0.0, 0.5, 0.5384], ["N", 0.1667, 0.8333, 0.5384], ["N", 0.0, 0.0, 0.5384], ["N", 0.1667, 0.3333, 0.5384], ["N", 0.3333, 0.6667, 0.5384], ["N", 0.3333, 0.1667, 0.5384], ["N", 0.5, 0.5, 0.5384], ["N", 0.6667, 0.8333, 0.5384], ["N", 0.5, 0.0, 0.5384], ["N", 0.6667, 0.3333, 0.5384], ["N", 0.8333, 0.6667, 0.5384], ["N", 0.8333, 0.1667, 0.5384], ["Ga", 0.0, 0.5, 0.4959], ["Ga", 0.1667, 0.8333, 0.4959], ["Ga", 0.0, 0.0, 0.4959], ["Ga", 0.1667, 0.3333, 0.4959], ["Ga", 0.3333, 0.6667, 0.4959], ["Ga", 0.3333, 0.1667, 0.4959], ["Ga", 0.5, 0.5, 0.4959], ["Ga", 0.6667, 0.8333, 0.4959], ["Ga", 0.5, 0.0, 0.4959], ["Ga", 0.6667, 0.3333, 0.4959], ["Ga", 0.8333, 0.6667, 0.4959], ["Ga", 0.8333, 0.1667, 0.4959], ["N", 0.1667, 0.6667, 0.482], ["N", 0.3333, 1.0, 0.482], ["N", 0.1667, 0.1667, 0.482], ["N", 0.3333, 0.5, 0.482], ["N", 0.5, 0.8333, 0.482], ["N", 0.5, 0.3333, 0.482], ["N", 0.6667, 0.6667, 0.482], ["N", 0.8333, 1.0, 0.482], ["N", 0.6667, 0.1667, 0.482], ["N", 0.8333, 0.5, 0.482], ["N", 0.0, 0.8333, 0.482], ["N", 1.0, 0.3333, 0.482], ["Ga", 0.1667, 0.6667, 0.4396], ["Ga", 0.3333, 1.0, 0.4396], ["Ga", 0.1667, 0.1667, 0.4396], ["Ga", 0.3333, 0.5, 0.4396], ["Ga", 0.5, 0.8333, 0.4396], ["Ga", 0.5, 0.3333, 0.4396], ["Ga", 0.6667, 0.6667, 0.4396], ["Ga", 0.8333, 1.0, 0.4396], ["Ga", 0.6667, 0.1667, 0.4396], ["Ga", 0.8333, 0.5, 0.4396], ["Ga", 0.0, 0.8333, 0.4396], ["Ga", 1.0, 0.3333, 0.4396], ["N", 0.0, 0.5, 0.4257], ["N", 0.1667, 0.8333, 0.4257], ["N", 0.0, 0.0, 0.4257], ["N", 0.1667, 0.3333, 0.4257], ["N", 0.3333, 0.6667, 0.4257], ["N", 0.3333, 0.1667, 0.4257], ["N", 0.5, 0.5, 0.4257], ["N", 0.6667, 0.8333, 0.4257], ["N", 0.5, 0.0, 0.4257], ["N", 0.6667, 0.3333, 0.4257], ["N", 0.8333, 0.6667, 0.4257], ["N", 0.8333, 0.1667, 0.4257], ["Ga", 0.0, 0.5, 0.3832], ["Ga", 0.1667, 0.8333, 0.3832], ["Ga", 0.0, 0.0, 0.3832], ["Ga", 0.1667, 0.3333, 0.3832], ["Ga", 0.3333, 0.6667, 0.3832], ["Ga", 0.3333, 0.1667, 0.3832], ["Ga", 0.5, 0.5, 0.3832], ["Ga", 0.6667, 0.8333, 0.3832], ["Ga", 0.5, 0.0, 0.3832], ["Ga", 0.6667, 0.3333, 0.3832], ["Ga", 0.8333, 0.6667, 0.3832], ["Ga", 0.8333, 0.1667, 0.3832], ["N", 0.1667, 0.6667, 0.3694], ["N", 0.3333, 1.0, 0.3694], ["N", 0.1667, 0.1667, 0.3694], ["N", 0.3333, 0.5, 0.3694], ["N", 0.5, 0.8333, 0.3694], ["N", 0.5, 0.3333, 0.3694], ["N", 0.6667, 0.6667, 0.3694], ["N", 0.8333, 1.0, 0.3694], ["N", 0.6667, 0.1667, 0.3694], ["N", 0.8333, 0.5, 0.3694], ["N", 0.0, 0.8333, 0.3694], ["N", 1.0, 0.3333, 0.3694], ["H", 0.3333, 1.0, 0.3472], ["H", 0.1667, 0.1667, 0.3472], ["H", 0.3333, 0.5, 0.3472], ["H", 0.5, 0.8333, 0.3472], ["H", 0.6667, 0.6667, 0.3472], ["H", 0.6667, 0.1667, 0.3472], ["H", 0.8333, 0.5, 0.3472], ["H", 0.0, 0.8333, 0.3472], ["H", 1.0, 0.3333, 0.3472], ["Ga", 0.0019, 0.4992, 0.0007], ["Ga", 0.168, 0.8351, 0.0027], ["Ga", 0.0029, 0.003, 0.9968], ["Ga", 0.165, 0.3304, 0.9987], ["Ga", 0.3367, 0.6707, 0.0007], ["Ga", 0.3314, 0.1652, 0.0018], ["Ga", 0.5018, 0.5007, 0.0068], ["Ga", 0.6696, 0.8364, 0.001], ["Ga", 0.5029, 0.0011, 0.003], ["Ga", 0.6701, 0.3334, 0.9991], ["Ga", 0.837, 0.6702, 0.9981], ["Ga", 0.8371, 0.1683, 0.9997], ["N", 0.1679, 0.6662, 0.0146], ["N", 0.3357, 0.0014, 0.0156], ["N", 0.1658, 0.1675, 0.014], ["N", 0.3326, 0.4991, 0.013], ["N", 0.5017, 0.8337, 0.0154], ["N", 0.502, 0.3333, 0.0137], ["N", 0.6694, 0.6671, 0.014], ["N", 0.8381, 0.0026, 0.0133], ["N", 0.671, 0.1689, 0.0145], ["N", 0.8354, 0.5027, 0.013], ["N", 1.0, 0.8364, 0.0136], ["N", 0.0028, 0.334, 0.0141], ["Ga", 0.1665, 0.6664, 0.0567], ["Ga", 0.3336, 0.9999, 0.0573], ["Ga", 0.1653, 0.1661, 0.0561], ["Ga", 0.3312, 0.4994, 0.0567], ["Ga", 0.5003, 0.8333, 0.057], ["Ga", 0.5006, 0.3317, 0.057], ["Ga", 0.6691, 0.6684, 0.0569], ["Ga", 0.8352, 0.0012, 0.0558], ["Ga", 0.6681, 0.1673, 0.0565], ["Ga", 0.8338, 0.5008, 0.0557], ["Ga", 0.9995, 0.8344, 0.0559], ["Ga", 0.0002, 0.3331, 0.0563], ["N", 0.0, 0.5, 0.0702], ["N", 0.1667, 0.8333, 0.0702], ["N", 0.0, 0.0, 0.0702], ["N", 0.1667, 0.3333, 0.0702], ["N", 0.3333, 0.6667, 0.0702], ["N", 0.3333, 0.1667, 0.0702], ["N", 0.5, 0.5, 0.0702], ["N", 0.6667, 0.8333, 0.0702], ["N", 0.5, 0.0, 0.0702], ["N", 0.6667, 0.3333, 0.0702], ["N", 0.8333, 0.6667, 0.0702], ["N", 0.8333, 0.1667, 0.0702], ["Ga", 0.0, 0.5, 0.1127], ["Ga", 0.1667, 0.8333, 0.1127], ["Ga", 0.0, 0.0, 0.1127], ["Ga", 0.1667, 0.3333, 0.1127], ["Ga", 0.3333, 0.6667, 0.1127], ["Ga", 0.3333, 0.1667, 0.1127], ["Ga", 0.5, 0.5, 0.1127], ["Ga", 0.6667, 0.8333, 0.1127], ["Ga", 0.5, 0.0, 0.1127], ["Ga", 0.6667, 0.3333, 0.1127], ["Ga", 0.8333, 0.6667, 0.1127], ["Ga", 0.8333, 0.1667, 0.1127], ["N", 0.1667, 0.6667, 0.1266], ["N", 0.3333, 1.0, 0.1266], ["N", 0.1667, 0.1667, 0.1266], ["N", 0.3333, 0.5, 0.1266], ["N", 0.5, 0.8333, 0.1266], ["N", 0.5, 0.3333, 0.1266], ["N", 0.6667, 0.6667, 0.1266], ["N", 0.8333, 1.0, 0.1266], ["N", 0.6667, 0.1667, 0.1266], ["N", 0.8333, 0.5, 0.1266], ["N", 0.0, 0.8333, 0.1266], ["N", 1.0, 0.3333, 0.1266], ["Ga", 0.1667, 0.6667, 0.169], ["Ga", 0.3333, 1.0, 0.169], ["Ga", 0.1667, 0.1667, 0.169], ["Ga", 0.3333, 0.5, 0.169], ["Ga", 0.5, 0.8333, 0.169], ["Ga", 0.5, 0.3333, 0.169], ["Ga", 0.6667, 0.6667, 0.169], ["Ga", 0.8333, 1.0, 0.169], ["Ga", 0.6667, 0.1667, 0.169], ["Ga", 0.8333, 0.5, 0.169], ["Ga", 0.0, 0.8333, 0.169], ["Ga", 1.0, 0.3333, 0.169], ["N", 0.0, 0.5, 0.1829], ["N", 0.1667, 0.8333, 0.1829], ["N", 0.0, 0.0, 0.1829], ["N", 0.1667, 0.3333, 0.1829], ["N", 0.3333, 0.6667, 0.1829], ["N", 0.3333, 0.1667, 0.1829], ["N", 0.5, 0.5, 0.1829], ["N", 0.6667, 0.8333, 0.1829], ["N", 0.5, 0.0, 0.1829], ["N", 0.6667, 0.3333, 0.1829], ["N", 0.8333, 0.6667, 0.1829], ["N", 0.8333, 0.1667, 0.1829], ["Ga", 0.0, 0.5, 0.2253], ["Ga", 0.1667, 0.8333, 0.2253], ["Ga", 0.0, 0.0, 0.2253], ["Ga", 0.1667, 0.3333, 0.2253], ["Ga", 0.3333, 0.6667, 0.2253], ["Ga", 0.3333, 0.1667, 0.2253], ["Ga", 0.5, 0.5, 0.2253], ["Ga", 0.6667, 0.8333, 0.2253], ["Ga", 0.5, 0.0, 0.2253], ["Ga", 0.6667, 0.3333, 0.2253], ["Ga", 0.8333, 0.6667, 0.2253], ["Ga", 0.8333, 0.1667, 0.2253], ["N", 0.1667, 0.6667, 0.2392], ["N", 0.3333, 1.0, 0.2392], ["N", 0.1667, 0.1667, 0.2392], ["N", 0.3333, 0.5, 0.2392], ["N", 0.5, 0.8333, 0.2392], ["N", 0.5, 0.3333, 0.2392], ["N", 0.6667, 0.6667, 0.2392], ["N", 0.8333, 1.0, 0.2392], ["N", 0.6667, 0.1667, 0.2392], ["N", 0.8333, 0.5, 0.2392], ["N", 0.0, 0.8333, 0.2392], ["N", 1.0, 0.3333, 0.2392], ["H", 0.3333, 1.0, 0.2613], ["H", 0.1667, 0.1667, 0.2613], ["H", 0.3333, 0.5, 0.2613], ["H", 0.5, 0.8333, 0.2613], ["H", 0.6667, 0.6667, 0.2613], ["H", 0.6667, 0.1667, 0.2613], ["H", 0.8333, 0.5, 0.2613], ["H", 0.0, 0.8333, 0.2613], ["H", 1.0, 0.3333, 0.2613], ["Ca", 0.9788, 0.6331, 0.676], ["Hf", 0.9416, 0.8123, 0.7403], ["Hf", 0.7936, 0.0222, 0.7735], ["O", 0.5869, 0.3295, 0.7025], ["Ca", 0.7945, 0.5021, 0.9272], ["O", 0.9209, 0.9907, 0.7435], ["Hf", 0.0513, 0.5368, 0.7332], ["Hf", 0.7451, 0.3298, 0.8593], ["Ca", 0.9344, 0.2881, 0.6722], ["O", 0.8405, 0.0242, 0.6897], ["O", 0.1786, 0.8353, 0.9627], ["O", 0.5204, 0.1884, 0.8567], ["O", 0.9666, 0.4694, 0.647], ["O", 0.3559, 0.7031, 0.8629], ["O", 0.6129, 0.6181, 0.8342], ["O", 0.7774, 0.6713, 0.7622], ["Hf", 0.5121, 0.164, 0.6702], ["O", 0.926, 0.5094, 0.8641], ["O", 0.8746, 0.9522, 0.8049], ["O", 0.5053, 0.0088, 0.9628], ["O", 0.6288, 0.9918, 0.9136], ["O", 0.6799, 0.8395, 0.6474], ["O", 0.6584, 0.1392, 0.6936], ["O", 0.9941, 0.2028, 0.7796], ["Hf", 0.7177, 0.283, 0.7292], ["O", 0.3938, 0.5754, 0.7867], ["Hf", 0.8009, 0.027, 0.8398], ["O", 0.2456, 0.2963, 0.8168], ["Hf", 0.1496, 0.8186, 0.8038], ["O", 0.5563, 0.4365, 0.7813], ["O", 0.6474, 0.8695, 0.8591], ["O", 0.1927, 0.172, 0.7039], ["O", 0.3116, 0.1422, 0.9627], ["Hf", 0.329, 0.8162, 0.6759], ["Hf", 0.0755, 0.1901, 0.7349], ["O", 0.3514, 0.8996, 0.7955], ["Hf", 0.4514, 0.4699, 0.811], ["O", 0.5327, 0.6775, 0.9087], ["Hf", 0.8323, 0.8512, 0.6709], ["O", 0.4961, 0.1514, 0.9132], ["O", 0.0259, 0.4986, 0.9605], ["Ca", 0.3875, 0.7731, 0.7641], ["O", 0.2143, 0.1981, 0.7628], ["Ca", 0.5296, 0.1306, 0.8019], ["O", 0.3356, 0.6801, 0.6491], ["O", 0.8289, 0.3179, 0.912], ["O", 0.0806, 0.9052, 0.7724], ["Ca", 0.5755, 0.6295, 0.745], ["O", 0.6584, 0.8323, 0.9624], ["O", 0.9326, 0.6598, 0.8092], ["Ca", 0.8305, 0.6531, 0.8545], ["Ca", 0.5022, 0.9709, 0.8729], ["Ca", 0.4063, 0.2628, 0.7351], ["O", 0.6923, 0.0495, 0.8066], ["Hf", 0.6737, 0.1664, 0.9357], ["O", 0.557, 0.2039, 0.7563], ["Hf", 0.67, 0.9778, 0.7114], ["O", 0.7214, 0.6991, 0.702], ["O", 0.4837, 0.9915, 0.6483], ["O", 0.1752, 0.9937, 0.9168], ["O", 0.3421, 0.6839, 0.9609], ["O", 0.0227, 0.6907, 0.9165], ["Ca", 0.1451, 0.4318, 0.7931], ["O", 0.3391, 0.1579, 0.6483], ["Hf", 0.175, 0.0257, 0.6755], ["Hf", 0.6105, 0.5069, 0.6795], ["O", 0.1305, 0.4439, 0.8438], ["O", 0.8542, 0.426, 0.7601], ["Hf", 0.51, 0.6661, 0.8668], ["O", 0.3404, 0.0156, 0.6944], ["Hf", 0.9732, 0.8376, 0.9303], ["O", 0.7198, 0.3708, 0.819], ["O", 0.1531, 0.6243, 0.7715], ["O", 0.63, 0.8651, 0.7512], ["Hf", 0.2031, 0.1951, 0.9295], ["O", 0.6725, 0.3243, 0.9599], ["O", 0.7765, 0.1398, 0.7406], ["O", 0.1826, 0.0023, 0.8217], ["O", 0.6365, 0.3444, 0.6485], ["O", 0.1497, 0.3124, 0.9585], ["O", 0.1474, 0.7736, 0.8484], ["O", 0.0151, 0.0084, 0.9567], ["O", 0.0054, 0.8783, 0.6973], ["Hf", 0.4629, 0.3003, 0.8854], ["O", 0.6703, 0.4451, 0.8838], ["Hf", 0.7781, 0.5142, 0.7862], ["O", 0.8056, 0.6586, 0.6512], ["Hf", 0.1717, 0.6741, 0.9372], ["O", 0.4614, 0.4764, 0.709], ["O", 0.8411, 0.684, 0.9585], ["Hf", 0.5201, 0.8098, 0.9345], ["O", 0.9027, 0.8274, 0.8912], ["O", 0.0112, 0.9856, 0.6469], ["O", 0.8456, 0.1913, 0.9594], ["O", 0.3977, 0.4383, 0.8617], ["O", 0.47, 0.8374, 0.7058], ["Ca", 0.1158, 0.9581, 0.8674], ["Hf", 0.3419, 0.0057, 0.9386], ["O", 0.1694, 0.8362, 0.652], ["Hf", 0.0939, 0.0891, 0.7985], ["O", 0.1378, 0.5234, 0.9075], ["Hf", 0.1755, 0.2969, 0.8595], ["O", 0.1335, 0.3223, 0.6506], ["O", 0.0174, 0.1143, 0.845], ["O", 0.1882, 0.6519, 0.7004], ["O", 0.1086, 0.381, 0.7265], ["O", 0.3397, 0.8385, 0.9163], ["O", 0.8897, 0.4162, 0.7044], ["O", 0.9878, 0.6731, 0.7274], ["O", 0.0815, 0.2512, 0.9034], ["Ca", 0.296, 0.4867, 0.6786], ["O", 0.2509, 0.1816, 0.8798], ["Hf", 0.1356, 0.6013, 0.866], ["Hf", 0.0071, 0.3389, 0.9315], ["O", 0.3964, 0.3384, 0.9228], ["O", 0.4822, 0.4987, 0.6496], ["O", 0.7718, 0.166, 0.8606]]}, "structure_after_r2scan": {"lattice_angstrom": [[9.567, 5.524, 0.0], [-9.567, 5.524, 0.0], [0.0, 0.0, 46.104]], "sites_fractional": [["Ga", 0.997, 0.4994, 0.6091], ["Ga", 0.1668, 0.8337, 0.611], ["Ga", 0.0054, 0.0021, 0.6075], ["Ga", 0.1646, 0.3338, 0.6116], ["Ga", 0.3326, 0.6676, 0.609], ["Ga", 0.3359, 0.1697, 0.6086], ["Ga", 0.4976, 0.5012, 0.6094], ["Ga", 0.6645, 0.8312, 0.6083], ["Ga", 0.4973, 0.9975, 0.6081], ["Ga", 0.6667, 0.342, 0.6089], ["Ga", 0.8291, 0.665, 0.6102], ["Ga", 0.8329, 0.1669, 0.5994], ["N", 0.1653, 0.6677, 0.5953], ["N", 0.3315, 0.9996, 0.5948], ["N", 0.1694, 0.1706, 0.595], ["N", 0.3305, 0.4999, 0.5955], ["N", 0.5006, 0.8345, 0.5943], ["N", 0.4987, 0.3359, 0.5942], ["N", 0.665, 0.6652, 0.5945], ["N", 0.8356, 0.0001, 0.594], ["N", 0.6648, 0.1696, 0.5952], ["N", 0.8318, 0.5027, 0.5944], ["N", 0.999, 0.8305, 0.5954], ["N", 0.0007, 0.3341, 0.5938], ["Ga", 0.1668, 0.6676, 0.5531], ["Ga", 0.3318, 0.9994, 0.5527], ["Ga", 0.1678, 0.1683, 0.5528], ["Ga", 0.3331, 0.4999, 0.5532], ["Ga", 0.4997, 0.8329, 0.5524], ["Ga", 0.4994, 0.3341, 0.5525], ["Ga", 0.6666, 0.6654, 0.5526], ["Ga", 0.8337, 0.9976, 0.5513], ["Ga", 0.6639, 0.1674, 0.5517], ["Ga", 0.8332, 0.501, 0.5526], ["Ga", 1.0, 0.8316, 0.553], ["Ga", 0.0033, 0.3363, 0.5516], ["N", 0.0, 0.5, 0.5384], ["N", 0.1667, 0.8333, 0.5384], ["N", 0.0, 0.0, 0.5384], ["N", 0.1667, 0.3333, 0.5384], ["N", 0.3333, 0.6667, 0.5384], ["N", 0.3333, 0.1667, 0.5384], ["N", 0.5, 0.5, 0.5384], ["N", 0.6667, 0.8333, 0.5384], ["N", 0.5, 0.0, 0.5384], ["N", 0.6667, 0.3333, 0.5384], ["N", 0.8333, 0.6667, 0.5384], ["N", 0.8333, 0.1667, 0.5384], ["Ga", 0.0, 0.5, 0.4959], ["Ga", 0.1667, 0.8333, 0.4959], ["Ga", 0.0, 0.0, 0.4959], ["Ga", 0.1667, 0.3333, 0.4959], ["Ga", 0.3333, 0.6667, 0.4959], ["Ga", 0.3333, 0.1667, 0.4959], ["Ga", 0.5, 0.5, 0.4959], ["Ga", 0.6667, 0.8333, 0.4959], ["Ga", 0.5, 0.0, 0.4959], ["Ga", 0.6667, 0.3333, 0.4959], ["Ga", 0.8333, 0.6667, 0.4959], ["Ga", 0.8333, 0.1667, 0.4959], ["N", 0.1667, 0.6667, 0.482], ["N", 0.3333, 1.0, 0.482], ["N", 0.1667, 0.1667, 0.482], ["N", 0.3333, 0.5, 0.482], ["N", 0.5, 0.8333, 0.482], ["N", 0.5, 0.3333, 0.482], ["N", 0.6667, 0.6667, 0.482], ["N", 0.8333, 1.0, 0.482], ["N", 0.6667, 0.1667, 0.482], ["N", 0.8333, 0.5, 0.482], ["N", 0.0, 0.8333, 0.482], ["N", 1.0, 0.3333, 0.482], ["Ga", 0.1667, 0.6667, 0.4396], ["Ga", 0.3333, 1.0, 0.4396], ["Ga", 0.1667, 0.1667, 0.4396], ["Ga", 0.3333, 0.5, 0.4396], ["Ga", 0.5, 0.8333, 0.4396], ["Ga", 0.5, 0.3333, 0.4396], ["Ga", 0.6667, 0.6667, 0.4396], ["Ga", 0.8333, 1.0, 0.4396], ["Ga", 0.6667, 0.1667, 0.4396], ["Ga", 0.8333, 0.5, 0.4396], ["Ga", 0.0, 0.8333, 0.4396], ["Ga", 1.0, 0.3333, 0.4396], ["N", 0.0, 0.5, 0.4257], ["N", 0.1667, 0.8333, 0.4257], ["N", 0.0, 0.0, 0.4257], ["N", 0.1667, 0.3333, 0.4257], ["N", 0.3333, 0.6667, 0.4257], ["N", 0.3333, 0.1667, 0.4257], ["N", 0.5, 0.5, 0.4257], ["N", 0.6667, 0.8333, 0.4257], ["N", 0.5, 0.0, 0.4257], ["N", 0.6667, 0.3333, 0.4257], ["N", 0.8333, 0.6667, 0.4257], ["N", 0.8333, 0.1667, 0.4257], ["Ga", 0.0, 0.5, 0.3832], ["Ga", 0.1667, 0.8333, 0.3832], ["Ga", 0.0, 0.0, 0.3832], ["Ga", 0.1667, 0.3333, 0.3832], ["Ga", 0.3333, 0.6667, 0.3832], ["Ga", 0.3333, 0.1667, 0.3832], ["Ga", 0.5, 0.5, 0.3832], ["Ga", 0.6667, 0.8333, 0.3832], ["Ga", 0.5, 0.0, 0.3832], ["Ga", 0.6667, 0.3333, 0.3832], ["Ga", 0.8333, 0.6667, 0.3832], ["Ga", 0.8333, 0.1667, 0.3832], ["N", 0.1667, 0.6667, 0.3694], ["N", 0.3333, 1.0, 0.3694], ["N", 0.1667, 0.1667, 0.3694], ["N", 0.3333, 0.5, 0.3694], ["N", 0.5, 0.8333, 0.3694], ["N", 0.5, 0.3333, 0.3694], ["N", 0.6667, 0.6667, 0.3694], ["N", 0.8333, 1.0, 0.3694], ["N", 0.6667, 0.1667, 0.3694], ["N", 0.8333, 0.5, 0.3694], ["N", 0.0, 0.8333, 0.3694], ["N", 1.0, 0.3333, 0.3694], ["H", 0.3333, 1.0, 0.3472], ["H", 0.1667, 0.1667, 0.3472], ["H", 0.3333, 0.5, 0.3472], ["H", 0.5, 0.8333, 0.3472], ["H", 0.6667, 0.6667, 0.3472], ["H", 0.6667, 0.1667, 0.3472], ["H", 0.8333, 0.5, 0.3472], ["H", 0.0, 0.8333, 0.3472], ["H", 1.0, 0.3333, 0.3472], ["Ga", 0.0003, 0.4969, 0.0002], ["Ga", 0.1671, 0.8332, 0.0026], ["Ga", 0.0022, 0.0015, 0.9967], ["Ga", 0.1639, 0.3285, 0.9983], ["Ga", 0.3358, 0.6691, 0.0002], ["Ga", 0.3306, 0.1637, 0.0013], ["Ga", 0.5014, 0.4999, 0.0062], ["Ga", 0.6685, 0.8356, 0.0004], ["Ga", 0.5019, 0.9991, 0.0023], ["Ga", 0.6691, 0.3311, 0.9987], ["Ga", 0.836, 0.669, 0.9981], ["Ga", 0.8356, 0.1659, 0.9988], ["N", 0.1668, 0.664, 0.0144], ["N", 0.3353, 0.0001, 0.0153], ["N", 0.1655, 0.1663, 0.0139], ["N", 0.3318, 0.4977, 0.0128], ["N", 0.5005, 0.8321, 0.0151], ["N", 0.5014, 0.3321, 0.0134], ["N", 0.6687, 0.6668, 0.0138], ["N", 0.8373, 0.0014, 0.0132], ["N", 0.6701, 0.1666, 0.0142], ["N", 0.8344, 0.501, 0.0129], ["N", 0.9997, 0.8352, 0.0136], ["N", 0.0013, 0.3318, 0.0137], ["Ga", 0.1663, 0.666, 0.0564], ["Ga", 0.3337, 0.9999, 0.057], ["Ga", 0.1652, 0.166, 0.0558], ["Ga", 0.331, 0.4993, 0.0564], ["Ga", 0.5001, 0.8333, 0.0567], ["Ga", 0.5005, 0.3316, 0.0567], ["Ga", 0.669, 0.6685, 0.0567], ["Ga", 0.835, 0.0012, 0.0555], ["Ga", 0.668, 0.1669, 0.0562], ["Ga", 0.8337, 0.5006, 0.0555], ["Ga", 0.9994, 0.8343, 0.0558], ["Ga", 0.9998, 0.3327, 0.0559], ["N", 0.0, 0.5, 0.0702], ["N", 0.1667, 0.8333, 0.0702], ["N", 0.0, 0.0, 0.0702], ["N", 0.1667, 0.3333, 0.0702], ["N", 0.3333, 0.6667, 0.0702], ["N", 0.3333, 0.1667, 0.0702], ["N", 0.5, 0.5, 0.0702], ["N", 0.6667, 0.8333, 0.0702], ["N", 0.5, 0.0, 0.0702], ["N", 0.6667, 0.3333, 0.0702], ["N", 0.8333, 0.6667, 0.0702], ["N", 0.8333, 0.1667, 0.0702], ["Ga", 0.0, 0.5, 0.1127], ["Ga", 0.1667, 0.8333, 0.1127], ["Ga", 0.0, 0.0, 0.1127], ["Ga", 0.1667, 0.3333, 0.1127], ["Ga", 0.3333, 0.6667, 0.1127], ["Ga", 0.3333, 0.1667, 0.1127], ["Ga", 0.5, 0.5, 0.1127], ["Ga", 0.6667, 0.8333, 0.1127], ["Ga", 0.5, 0.0, 0.1127], ["Ga", 0.6667, 0.3333, 0.1127], ["Ga", 0.8333, 0.6667, 0.1127], ["Ga", 0.8333, 0.1667, 0.1127], ["N", 0.1667, 0.6667, 0.1266], ["N", 0.3333, 1.0, 0.1266], ["N", 0.1667, 0.1667, 0.1266], ["N", 0.3333, 0.5, 0.1266], ["N", 0.5, 0.8333, 0.1266], ["N", 0.5, 0.3333, 0.1266], ["N", 0.6667, 0.6667, 0.1266], ["N", 0.8333, 1.0, 0.1266], ["N", 0.6667, 0.1667, 0.1266], ["N", 0.8333, 0.5, 0.1266], ["N", 0.0, 0.8333, 0.1266], ["N", 1.0, 0.3333, 0.1266], ["Ga", 0.1667, 0.6667, 0.169], ["Ga", 0.3333, 1.0, 0.169], ["Ga", 0.1667, 0.1667, 0.169], ["Ga", 0.3333, 0.5, 0.169], ["Ga", 0.5, 0.8333, 0.169], ["Ga", 0.5, 0.3333, 0.169], ["Ga", 0.6667, 0.6667, 0.169], ["Ga", 0.8333, 1.0, 0.169], ["Ga", 0.6667, 0.1667, 0.169], ["Ga", 0.8333, 0.5, 0.169], ["Ga", 0.0, 0.8333, 0.169], ["Ga", 1.0, 0.3333, 0.169], ["N", 0.0, 0.5, 0.1829], ["N", 0.1667, 0.8333, 0.1829], ["N", 0.0, 0.0, 0.1829], ["N", 0.1667, 0.3333, 0.1829], ["N", 0.3333, 0.6667, 0.1829], ["N", 0.3333, 0.1667, 0.1829], ["N", 0.5, 0.5, 0.1829], ["N", 0.6667, 0.8333, 0.1829], ["N", 0.5, 0.0, 0.1829], ["N", 0.6667, 0.3333, 0.1829], ["N", 0.8333, 0.6667, 0.1829], ["N", 0.8333, 0.1667, 0.1829], ["Ga", 0.0, 0.5, 0.2253], ["Ga", 0.1667, 0.8333, 0.2253], ["Ga", 0.0, 0.0, 0.2253], ["Ga", 0.1667, 0.3333, 0.2253], ["Ga", 0.3333, 0.6667, 0.2253], ["Ga", 0.3333, 0.1667, 0.2253], ["Ga", 0.5, 0.5, 0.2253], ["Ga", 0.6667, 0.8333, 0.2253], ["Ga", 0.5, 0.0, 0.2253], ["Ga", 0.6667, 0.3333, 0.2253], ["Ga", 0.8333, 0.6667, 0.2253], ["Ga", 0.8333, 0.1667, 0.2253], ["N", 0.1667, 0.6667, 0.2392], ["N", 0.3333, 1.0, 0.2392], ["N", 0.1667, 0.1667, 0.2392], ["N", 0.3333, 0.5, 0.2392], ["N", 0.5, 0.8333, 0.2392], ["N", 0.5, 0.3333, 0.2392], ["N", 0.6667, 0.6667, 0.2392], ["N", 0.8333, 1.0, 0.2392], ["N", 0.6667, 0.1667, 0.2392], ["N", 0.8333, 0.5, 0.2392], ["N", 0.0, 0.8333, 0.2392], ["N", 1.0, 0.3333, 0.2392], ["H", 0.3333, 1.0, 0.2613], ["H", 0.1667, 0.1667, 0.2613], ["H", 0.3333, 0.5, 0.2613], ["H", 0.5, 0.8333, 0.2613], ["H", 0.6667, 0.6667, 0.2613], ["H", 0.6667, 0.1667, 0.2613], ["H", 0.8333, 0.5, 0.2613], ["H", 0.0, 0.8333, 0.2613], ["H", 1.0, 0.3333, 0.2613], ["Ca", 0.9934, 0.6375, 0.677], ["Hf", 0.9539, 0.817, 0.7408], ["Hf", 0.8059, 0.0268, 0.7738], ["O", 0.6114, 0.3436, 0.7034], ["Ca", 0.797, 0.4972, 0.9283], ["O", 0.9367, 0.9981, 0.7436], ["Hf", 0.0782, 0.5557, 0.7356], ["Hf", 0.7535, 0.3235, 0.8604], ["Ca", 0.937, 0.2882, 0.671], ["O", 0.8488, 0.0275, 0.6887], ["O", 0.1768, 0.8306, 0.9628], ["O", 0.5316, 0.1832, 0.8579], ["O", 0.9663, 0.4714, 0.6469], ["O", 0.3592, 0.6875, 0.8621], ["O", 0.6245, 0.6117, 0.8348], ["O", 0.7881, 0.6718, 0.7618], ["Hf", 0.5242, 0.1705, 0.6715], ["O", 0.9316, 0.5068, 0.8643], ["O", 0.8796, 0.9475, 0.8045], ["O", 0.5016, 0.001, 0.962], ["O", 0.6167, 0.9856, 0.9112], ["O", 0.6956, 0.8414, 0.6463], ["O", 0.6781, 0.1523, 0.6935], ["O", 0.0059, 0.2, 0.7816], ["Hf", 0.7423, 0.2954, 0.7302], ["O", 0.4051, 0.5753, 0.7899], ["Hf", 0.8063, 0.0196, 0.8399], ["O", 0.2539, 0.2903, 0.8169], ["Hf", 0.1615, 0.8137, 0.805], ["O", 0.5621, 0.4332, 0.7811], ["O", 0.6415, 0.8646, 0.8577], ["O", 0.199, 0.1864, 0.7037], ["O", 0.3095, 0.1378, 0.9624], ["Hf", 0.3409, 0.8228, 0.6757], ["Hf", 0.0928, 0.2021, 0.7376], ["O", 0.3721, 0.9109, 0.8033], ["Hf", 0.46, 0.463, 0.8122], ["O", 0.5346, 0.6757, 0.909], ["Hf", 0.8445, 0.8553, 0.6711], ["O", 0.4902, 0.1498, 0.9144], ["O", 0.0182, 0.4922, 0.9599], ["Ca", 0.4211, 0.7824, 0.7766], ["O", 0.2264, 0.1904, 0.7632], ["Ca", 0.5472, 0.1418, 0.8034], ["O", 0.3408, 0.6856, 0.6483], ["O", 0.8244, 0.3078, 0.9106], ["O", 0.0916, 0.9016, 0.7732], ["Ca", 0.5877, 0.6365, 0.7444], ["O", 0.6556, 0.8348, 0.9619], ["O", 0.9413, 0.6632, 0.8109], ["Ca", 0.8334, 0.6451, 0.856], ["Ca", 0.4696, 0.9361, 0.8683], ["Ca", 0.429, 0.2741, 0.7376], ["O", 0.6962, 0.0424, 0.8066], ["Hf", 0.6682, 0.1579, 0.9345], ["O", 0.5793, 0.2092, 0.7565], ["Hf", 0.6848, 0.9872, 0.7114], ["O", 0.7345, 0.7032, 0.7021], ["O", 0.4958, 0.0032, 0.6481], ["O", 0.17, 0.9879, 0.917], ["O", 0.3381, 0.6799, 0.9604], ["O", 0.0172, 0.6875, 0.9171], ["Ca", 0.1551, 0.4311, 0.7925], ["O", 0.3484, 0.1638, 0.6486], ["Hf", 0.1855, 0.0379, 0.6766], ["Hf", 0.6225, 0.5128, 0.6795], ["O", 0.1335, 0.435, 0.8435], ["O", 0.8734, 0.4418, 0.7613], ["Hf", 0.5183, 0.6598, 0.8672], ["O", 0.3511, 0.0246, 0.6949], ["Hf", 0.9673, 0.8349, 0.9303], ["O", 0.7269, 0.3733, 0.8203], ["O", 0.1752, 0.653, 0.7755], ["O", 0.6399, 0.8712, 0.7511], ["Hf", 0.206, 0.1947, 0.9291], ["O", 0.6722, 0.3178, 0.9597], ["O", 0.7993, 0.1509, 0.7408], ["O", 0.1889, 0.9972, 0.8229], ["O", 0.6412, 0.3466, 0.6483], ["O", 0.1472, 0.3094, 0.9582], ["O", 0.1632, 0.7706, 0.8498], ["O", 0.012, 0.0052, 0.9569], ["O", 0.0181, 0.8845, 0.6975], ["Hf", 0.469, 0.2961, 0.8862], ["O", 0.6751, 0.4413, 0.885], ["Hf", 0.788, 0.5193, 0.7877], ["O", 0.8168, 0.6618, 0.6511], ["Hf", 0.1659, 0.6682, 0.9371], ["O", 0.4738, 0.4811, 0.7086], ["O", 0.837, 0.6803, 0.9587], ["Hf", 0.5161, 0.8072, 0.9339], ["O", 0.8981, 0.8249, 0.8911], ["O", 0.0229, 0.9916, 0.647], ["O", 0.841, 0.1832, 0.9585], ["O", 0.4045, 0.4322, 0.8614], ["O", 0.4967, 0.8461, 0.7003], ["Ca", 0.1157, 0.953, 0.8677], ["Hf", 0.3365, 0.9987, 0.9381], ["O", 0.1789, 0.8401, 0.6519], ["Hf", 0.1011, 0.0801, 0.799], ["O", 0.1339, 0.5175, 0.9078], ["Hf", 0.1793, 0.2883, 0.8589], ["O", 0.1415, 0.332, 0.6503], ["O", 0.025, 0.1025, 0.8452], ["O", 0.2079, 0.6592, 0.7012], ["O", 0.1412, 0.4043, 0.7387], ["O", 0.3311, 0.8302, 0.9152], ["O", 0.9263, 0.4205, 0.7067], ["O", 0.0034, 0.6809, 0.7272], ["O", 0.0835, 0.2487, 0.9029], ["Ca", 0.3119, 0.4963, 0.6779], ["O", 0.2561, 0.1767, 0.8805], ["Hf", 0.1383, 0.5904, 0.866], ["Hf", 0.0042, 0.3312, 0.9308], ["O", 0.3971, 0.34, 0.9227], ["O", 0.4932, 0.5051, 0.6493], ["O", 0.8096, 0.1813, 0.8573]]}, "definitions": "The barrier for holes is the channel's valence edge less the insulator's, and that for electrons is the insulator's conduction edge less the channel's. By our own rule, the glass's valence edge passes over one filled level for every 20 anions, which in oxides usually puts it 0.2 to 0.7 eV under the highest, and with nitrogen can put it further. Its conduction edge passes over up to as many empty levels that are spread over fewer than ten atoms.", "run_times": ["r²SCAN and HSE06 on the channel's crystal (4 atoms): 11 s on 16 vCPUs (Intel Xeon).", "melt, quench and vibrations of the glass with PET-MAD, 6 runs (100 atoms): 1,491 to 6,026 s each on 4 vCPUs (AMD EPYC).", "r²SCAN relaxation of the glass in the DFT code, 6 runs (100 atoms): 121 to 696 s each on 16 vCPUs (AMD EPYC).", "levels of the glass in the DFT code, once with HSE06 and twice with dielectric-dependent PBE0, 6 runs (100 atoms): 595 to 1,280 s each on 16 vCPUs (AMD EPYC, Intel Xeon).", "melt and quench of the insulator on the channel with PET-MAD, 10 runs (285 atoms): 694 to 2,800 s each on 16 vCPUs (AMD EPYC, Intel Xeon).", "r²SCAN relaxation of the stack in the DFT code, 10 runs (375 atoms): 449 to 1,456 s each on 16 vCPUs (AMD EPYC, Intel Xeon)."]}